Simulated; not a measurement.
{"formula": "RhPd3Pt2", "space_group": "P4/mmm", "property": "optical response and colour of a metal", "method": {"name": "r²SCAN", "program": "dft", "known_error": "In our tests on 21 metals, its reflectance near 633 nm missed the measured one by 4 percentage points in the median, but by 19 to 28 in copper, TiN and AuAl₂, and in an earlier test by 38 in VN."}, "notes": ["The spectrum is that of independent particles, without local fields or spin–orbit coupling. The free electrons' damping isn't calculated, but taken as 0.1 eV. The transitions between bands are smeared by 0.1 eV, and their lifetimes, which would smooth peaks and dips, are left out.", "A reflectance is a flat surface's at normal incidence, and the colour is that of its mirror reflection in daylight. They and ε are means over polarisations. The film is free-standing and has that mean ε, and the sunlight is AM1.5G. The sphere is far smaller than the wavelength, and a value for a range is a mean over photon energy.", "These are the figures of the magnetic order that is given, and can change much with that order. The plasma energy and colour can be far off if the moments are false.", "The lowest plasmon is taken as the first energy at which ε₁ rises through zero with an ε₂ under 2, or under 5 if that zero is sharp.", "The remaining notes are on the crystal's structure and ground state.", "The magnetic orders were compared without spin–orbit coupling, which is strong on Rh, and can change which is lowest.", "r²SCAN can give a metal moments that are too large, or that the real one lacks, and can choose the wrong order."], "values": {"unscreened_plasma_energy_of_free_electrons_eV": 6.63, "least_unscreened_plasma_energy_over_polarisations_eV": 6.05, "polarisation_of_plasmon_and_onset": "across c", "lowest_plasmon_eV": null, "interband_onset_eV": null, "reflectance_percent": {"450 nm": 70, "550 nm": 74, "633 nm": 77, "650 nm": 77}, "permittivity_at_633_nm": {"ε1": -23, "ε2": 23}, "interband_ε2": {"0.5 eV": 134, "0.75 eV": 79, "1 eV": 51, "1.25 eV": 39, "1.5 eV": 32, "2 eV": 21, "3 eV": 12, "5 eV": 4.2}, "plasmonic_quality_−ε1/ε2_at_633_nm": 1.0, "colour_CIELAB": {"L*": 89, "a*": 0, "b*": 4, "C*": 4}, "sunlight_absorbed_by_an_opaque_piece_percent": 21, "daylight_through_a_10_nm_film_percent": 18, "width_of_hyperbolic_range_eV": 0.0, "absorption_of_a_small_sphere_in_water_um2_per_um3": {"400 to 700 nm": 11, "700 to 1350 nm": 2.2}, "mean_interband_ε2_from_800_to_2500_nm": 60}, "structure": {"cell": {"a": 2.745, "c": 11.883}, "sites": [["Rh", "1a", 0, 0, 0], ["Pd", "1d", 0.5, 0.5, 0.5], ["Pd", "2h", 0.5, 0.5, 0.162], ["Pt", "2g", 0, 0, 0.332]], "relaxed_in": "r²SCAN", "starting_structure": "a calculated one from the Alexandria database"}, "ground_state": {"method": "r²SCAN", "program": "dft", "energy_above_hull_meV_per_atom": 39, "magnetic_order": "ferromagnetic"}, "notes_on_the_results": {"notes": ["The free electrons' plasma energy is 6.63 eV (6.9 across c and 6.0 along c). The plasmon is given for light polarised across c, where the crystal conducts best. That polarisation's ε₁ first rises through zero at 7.83 eV, but with an ε₂ of 2.4 that is too damped to count as a plasmon. With such a loss a zero counts only if its width is under a fifth of its energy, and this one's width is 5.33 eV. That polarisation has no plasmon up to 24 eV.", "For light polarised across c, the ε₂ of the transitions between bands is already over 1 at 0.3 eV, the lowest energy that is looked at, so no onset is given.", "The absorption of a small sphere of it in water has no strong, clear peak between 0.5 and 5 eV, but rises to 126 μm² per μm³ by 5 eV. The sphere's plasmon needs ε₁ near −3.5 and a small ε₂.", "From 7.70 eV to 7.83 eV, ε₁ is negative for one polarisation and positive for another. But to count as hyperbolic it has to be larger in size than ε₂ in both, and no such range is 0.05 eV wide. Within that stretch it comes nearest at 7.76 eV, where ε is −0.05 + 2.4i across c and 0.06 + 2.3i along c."]}, "run_times": {"this_property": ["r²SCAN single point with independent-particle optics (6 atoms, 1,296 k-points, 324-point k-mesh for the optics, 116 bands, k·p interpolation between the k-points, spin-polarised): 2.6 min on 4 vCPUs (AMD EPYC)."]}}